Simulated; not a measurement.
{"material": "amorphous SiO₂/largely crystalline HfO₂ with an oxide layer of 50% Al and 50% Mg, at 3.6×10¹⁴ cations/cm²", "family": "thinner and thicker dipole layers between amorphous silica and largely crystalline hafnia", "design": {"dopant": "Mg", "codopant": "Al", "share": 50, "cations": 4}, "added_cations_1e14_per_cm2": {"Al": 1.81, "Mg": 1.81}, "method": "Learned potentials made this structure. NEP89 quenched the two films, and PET-MAD relaxed them, and then, with every mass set to 25 u, melted the middle of the stack at 5000 K, held it at 3200 K for 4.5 ps, cooled it to 1400 K in 9 ps and then to 100 K, and relaxed it. r²SCAN at 500 eV (PAW, Γ point, dipole correction) then relaxed it for up to 12 steps, towards 0.12 eV/Å. Atoms tagged 0 stayed where the potentials put them, and those tagged 2 moved as one body. The undoped stacks' and crystalline oxides' values were calculated beforehand in the DFT code, with the same PAW files. A threshold shift is the vacuum step of a blank, which is the same stack with a layer of HfO₂, less this stack's. The blank's layer has as many cations as this one. What HSE06 adds to the blank is taken from a blank with eight. No cell was tested for whether bonds still join the silica to the hafnia.", "check_against_measurements": "At this dose the method failed its check. With La, Al and Y, mean shifts from the blank were 0.165 V off, where predicting no shift gives 0.166, though the three came out in the measured order. From the stack with no layer, which wasn't the check's zero, they were 0.05 V off. The measured values were interpolated or scaled from other doses, and the other elements and quantities are unchecked at this one. Measured with Al alone, in other stacks: +40 mV for each 10¹⁴/cm² (Suarez-Segovia et al., IEEE Electron Device Letters), and +0.12 V for 0.56 nm of its oxide (Zheng et al., IEEE Transactions on Electron Devices, 2022). Measured with Mg alone, in other stacks: −0.2 V (Ritzenthaler et al., ICICDT 2015) and −0.5 V (Sato et al., VLSI Symposium 2008), both at unknown doses.", "limits": "There is no silicon channel, gate metal or fixed charge, and the layer was put at the interface by hand. The potentials have no explicit long-range electrostatics. PET-MAD's energies favour large dipoles more than r²SCAN's do, so it probably exaggerates differences between layers. The slab's free faces can set its gap. The melt's height is fixed by an assumed volume for each oxide, which the added thickness mostly repeats.", "note": "This is one small glass. Its step scatters from glass to glass by 0.6 to 1.2 V, depending on the layer, so only the mean of many is a prediction. A state's shares are as the DFT code divides it among the atoms, and another division would give other shares.", "zero_of_the_shifts": "The blank only adds HfO₂ to HfO₂, which should shift nothing, yet its vacuum step lies 0.21 ± 0.05 V from that of the stack with no layer, for an unknown cause. So the zero of these shifts is unsure by about that much, and those from the blank were mostly more negative than the measured ones. This layer's mean shift is negative from the blank and positive from the stack with no layer, so the calculation doesn't show which way it moves a threshold.", "threshold_shift_of_all_cells_V": {"mean": -0.054, "standard_error": 0.075, "cells": 126, "mean_from_the_stack_with_no_layer": 0.156}, "r2SCAN": {"vacuum_step_hafnia_less_silica_eV": -2.294, "slab_gap_eV": 3.386, "highest_filled_state_shares": {"O": 0.95, "Si": 0.04, "Hf": 0.0, "Mg": 0.01, "Al": 0.0}, "lowest_empty_state_shares": {"O": 0.41, "Si": 0.0, "Hf": 0.59, "Mg": 0.0, "Al": 0.0}, "threshold_shift_V": -0.076, "largest_force_left_eV_per_angstrom": 0.076, "dopants": {"Al": {"effective_coordination_number": 4.36, "oxygen_bond_angstrom": 1.838, "share_of_its_oxygens_on_Si": 0.43, "share_of_its_oxygens_on_Hf": 0.86}, "Mg": {"effective_coordination_number": 4.08, "oxygen_bond_angstrom": 2.025, "share_of_its_oxygens_on_Si": 0.78, "share_of_its_oxygens_on_Hf": 0.89}}, "Si_O_Si_bridges": 39, "oxygens_on_one_Si": 18, "O_O_bonds": 0}, "structure_from_the_learned_potentials": {"cell_angstrom": [10.5, 10.5, 28.0], "elements": "O O Si O Si Si Si O O O O Si O O O O O O O Si O Si O Si O Si Si O O Si O Si O O O O O Si O O Si O Si Si O O Si O O O O Si Si O O O Si O Si O O O O O O O O Si O Si Si O O O O O Hf O O Hf Hf Hf O O Hf O O O O O Hf O O Hf Hf Hf Hf O O O O O Hf O Hf O O O Hf O O O O O O O Hf Hf Hf Hf Hf O Hf Hf O O O O O O Hf O O Hf O O O Hf O O Hf O O O Mg O O O O O Al Al Mg", "tags": "101011100100100101101010100100100100001110111010000001001110011101100010112121111111211222211212121111211221211222221111112121111111211112211111111111111", "positions_angstrom": [[2.53, 0.89, 12.52], [4.858, 1.587, 7.752], [4.855, 6.669, 9.622], [4.294, 5.002, 6.83], [0.255, 6.536, 11.582], [3.581, 1.846, 11.723], [2.578, 2.662, 15.311], [9.667, 4.363, 6.235], [8.791, 8.791, 8.378], [9.595, 5.482, 11.959], [9.619, 6.216, 7.898], [8.195, 3.984, 6.855], [4.068, 5.581, 10.502], [8.882, 0.385, 5.283], [7.023, 5.058, 6.499], [8.986, 2.93, 10.721], [2.601, 3.229, 6.019], [3.708, 1.335, 10.145], [6.477, 2.492, 9.91], [2.325, 1.642, 6.119], [3.38, 5.654, 13.059], [7.65, 1.052, 6.129], [0.121, 9.94, 14.189], [9.894, 7.629, 8.634], [5.311, 7.462, 13.222], [5.708, 5.776, 7.087], [1.197, 8.036, 6.358], [7.532, 4.548, 13.235], [0.794, 8.129, 7.956], [0.125, 5.529, 6.804], [5.536, 7.76, 10.57], [8.999, 10.402, 8.384], [2.305, 1.253, 7.723], [2.071, 9.322, 16.168], [0.942, 1.291, 5.377], [7.701, 0.554, 7.681], [5.988, 5.991, 8.675], [3.509, 1.893, 8.629], [6.265, 9.615, 12.082], [7.565, 7.096, 12.132], [3.005, 5.043, 11.604], [0.524, 9.231, 5.506], [6.221, 7.992, 12.012], [3.999, 6.875, 13.92], [9.306, 0.433, 16.189], [8.339, 3.732, 8.452], [9.273, 9.745, 15.124], [3.242, 3.494, 8.639], [4.696, 9.592, 7.195], [5.389, 7.23, 6.425], [7.774, 2.646, 6.076], [4.857, 0.524, 6.494], [4.173, 8.086, 7.103], [7.358, 4.943, 10.645], [3.883, 7.493, 8.597], [3.593, 0.827, 5.51], [7.676, 3.518, 9.917], [2.958, 8.153, 13.983], [7.987, 5.508, 12.024], [1.544, 5.079, 7.464], [6.196, 0.616, 5.596], [10.476, 1.127, 11.797], [3.127, 3.408, 11.713], [10.241, 7.38, 10.236], [0.556, 6.672, 5.738], [8.902, 0.369, 9.92], [1.555, 5.617, 11.178], [10.387, 0.167, 5.863], [2.803, 8.039, 6.242], [2.924, 4.26, 7.234], [9.038, 1.402, 11.183], [10.269, 0.291, 7.474], [5.045, 2.847, 19.289], [8.444, 1.14, 19.979], [6.111, 4.553, 20.893], [7.782, 1.175, 12.204], [1.836, 6.3, 21.87], [5.117, 6.346, 19.38], [5.02, 1.478, 12.402], [1.52, 6.173, 18.056], [5.186, 6.204, 17.145], [1.298, 2.556, 18.451], [1.639, 3.161, 16.572], [8.519, 7.904, 19.936], [9.522, 1.051, 21.648], [2.668, 2.753, 20.019], [9.886, 2.918, 17.445], [6.11, 1.053, 20.9], [8.308, 2.801, 21.994], [3.166, 8.051, 21.831], [6.999, 6.306, 20.275], [5.827, 8.124, 16.923], [3.541, 5.155, 17.926], [1.837, 9.797, 21.873], [4.093, 8.08, 20.035], [7.0, 2.802, 20.275], [5.778, 2.604, 16.591], [8.306, 6.295, 21.99], [7.423, 6.406, 18.195], [9.656, 2.405, 14.348], [0.495, 8.114, 18.43], [3.364, 8.261, 18.082], [9.523, 4.552, 21.635], [9.605, 8.327, 15.906], [6.474, 0.449, 13.684], [3.162, 1.049, 21.821], [0.085, 2.793, 20.932], [1.446, 6.435, 16.06], [7.0, 9.803, 20.278], [8.454, 4.482, 19.824], [1.103, 4.457, 18.902], [8.305, 9.797, 22.001], [0.084, 6.299, 20.934], [0.084, 9.797, 20.943], [6.109, 8.053, 20.902], [0.797, 4.546, 22.708], [4.047, 4.593, 19.91], [4.088, 1.066, 19.941], [4.683, 9.637, 16.874], [8.408, 4.576, 17.641], [0.731, 1.335, 13.547], [6.385, 4.575, 16.838], [9.522, 8.051, 21.643], [9.008, 7.828, 17.919], [3.164, 4.553, 21.82], [8.979, 4.401, 15.647], [2.947, 0.971, 18.139], [2.632, 9.767, 20.038], [7.863, 9.753, 14.397], [5.71, 0.776, 17.262], [1.091, 7.91, 14.837], [5.094, 9.806, 19.335], [0.796, 1.051, 22.717], [8.854, 1.072, 17.954], [4.968, 10.206, 14.895], [4.104, 3.005, 15.606], [2.318, 1.098, 15.033], [1.836, 2.798, 21.868], [0.795, 8.046, 22.715], [7.989, 9.72, 18.358], [1.719, 9.698, 18.068], [1.467, 3.285, 14.25], [7.444, 2.649, 18.133], [0.316, 0.726, 18.522], [6.183, 0.894, 10.838], [0.545, 7.36, 12.963], [6.894, 2.249, 14.939], [2.628, 6.418, 20.0], [9.871, 5.982, 17.726], [4.358, 6.334, 15.388], [8.158, 3.424, 14.352], [10.492, 3.397, 15.664], [3.238, 10.154, 14.035]]}, "structure_after_r2SCAN": {"cell_angstrom": [10.5, 10.5, 28.0], "elements": "O O Si O Si Si Si O O O O Si O O O O O O O Si O Si O Si O Si Si O O Si O Si O O O O O Si O O Si O Si Si O O Si O O O O Si Si O O O Si O Si O O O O O O O O Si O Si Si O O O O O Hf O O Hf Hf Hf O O Hf O O O O O Hf O O Hf Hf Hf Hf O O O O O Hf O Hf O O O Hf O O O O O O O Hf Hf Hf Hf Hf O Hf Hf O O O O O O Hf O O Hf O O O Hf O O Hf O O O Mg O O O O O Al Al Mg", "tags": "101011100100100101101010100100100100001110111010000001001110011101100010112121111111211222211212121111211221211222221111112121111111211112211111111111111", "positions_angstrom": [[2.667, 1.038, 12.615], [4.858, 1.587, 7.752], [4.907, 6.74, 9.615], [4.294, 5.002, 6.83], [0.308, 6.563, 11.537], [3.683, 1.941, 11.716], [2.728, 2.918, 15.191], [9.667, 4.363, 6.235], [8.791, 8.791, 8.378], [9.647, 5.536, 11.978], [9.619, 6.216, 7.898], [8.195, 3.984, 6.855], [4.149, 5.701, 10.566], [8.882, 0.385, 5.283], [7.023, 5.058, 6.499], [9.024, 3.036, 10.7], [2.601, 3.229, 6.019], [3.711, 1.37, 10.158], [6.478, 2.617, 9.958], [2.325, 1.642, 6.119], [3.431, 5.765, 13.085], [7.65, 1.052, 6.129], [0.156, 10.108, 13.998], [9.894, 7.629, 8.634], [5.363, 7.601, 13.076], [5.708, 5.776, 7.087], [1.197, 8.036, 6.358], [7.53, 4.746, 13.213], [0.794, 8.129, 7.956], [0.125, 5.529, 6.804], [5.652, 7.885, 10.457], [8.999, 10.402, 8.384], [2.305, 1.253, 7.723], [2.014, 9.502, 15.937], [0.942, 1.291, 5.377], [7.701, 0.554, 7.681], [5.988, 5.991, 8.675], [3.509, 1.893, 8.629], [6.365, 9.756, 11.996], [7.662, 7.253, 12.062], [3.08, 5.129, 11.629], [0.524, 9.231, 5.506], [6.313, 8.138, 11.906], [4.079, 7.045, 13.834], [9.413, 0.618, 16.017], [8.339, 3.732, 8.452], [9.347, 9.908, 14.971], [3.242, 3.494, 8.639], [4.696, 9.592, 7.195], [5.389, 7.23, 6.425], [7.774, 2.646, 6.076], [4.857, 0.524, 6.494], [4.173, 8.086, 7.103], [7.431, 5.07, 10.612], [3.883, 7.493, 8.597], [3.593, 0.827, 5.51], [7.696, 3.615, 9.924], [3.024, 8.299, 13.894], [8.036, 5.654, 11.986], [1.544, 5.079, 7.464], [6.196, 0.616, 5.596], [10.624, 1.304, 11.683], [3.238, 3.502, 11.717], [10.258, 7.391, 10.219], [0.556, 6.672, 5.738], [8.926, 0.43, 9.911], [1.614, 5.643, 11.179], [10.387, 0.167, 5.863], [2.803, 8.039, 6.242], [2.924, 4.26, 7.234], [9.144, 1.506, 11.131], [10.269, 0.291, 7.474], [5.292, 3.115, 19.097], [8.701, 1.416, 19.802], [6.364, 4.825, 20.72], [7.932, 1.277, 12.2], [2.089, 6.572, 21.697], [5.359, 6.625, 19.214], [5.148, 1.6, 12.334], [1.711, 6.381, 17.911], [5.46, 6.448, 16.995], [1.547, 2.822, 18.256], [1.9, 3.593, 16.445], [8.762, 8.146, 19.782], [9.774, 1.323, 21.475], [2.919, 3.002, 19.848], [10.138, 3.167, 17.251], [6.362, 1.325, 20.728], [8.56, 3.073, 21.822], [3.419, 8.323, 21.659], [7.252, 6.577, 20.102], [6.254, 8.32, 16.779], [3.791, 5.401, 17.787], [2.089, 10.069, 21.701], [4.331, 8.353, 19.863], [7.253, 3.074, 20.103], [5.96, 2.861, 16.463], [8.558, 6.567, 21.818], [7.666, 6.619, 18.05], [9.812, 2.663, 14.232], [0.751, 8.382, 18.264], [3.686, 8.63, 17.841], [9.776, 4.823, 21.462], [9.706, 8.494, 15.756], [6.56, 0.629, 13.591], [3.415, 1.321, 21.648], [0.338, 3.065, 20.759], [1.575, 6.56, 15.91], [7.253, 10.075, 20.106], [8.714, 4.744, 19.672], [1.344, 4.697, 18.818], [8.558, 10.069, 21.828], [0.337, 6.57, 20.762], [0.336, 10.069, 20.77], [6.362, 8.325, 20.729], [1.049, 4.818, 22.535], [4.294, 4.854, 19.736], [4.326, 1.337, 19.775], [5.175, 9.869, 16.847], [8.642, 4.819, 17.472], [0.817, 1.504, 13.461], [6.609, 4.813, 16.649], [9.774, 8.323, 21.471], [9.249, 8.071, 17.775], [3.417, 4.825, 21.647], [9.19, 4.689, 15.486], [3.221, 1.241, 17.953], [2.888, 10.033, 19.863], [7.895, 9.879, 14.337], [6.168, 1.047, 17.163], [1.146, 8.017, 14.694], [5.366, 10.076, 19.16], [1.049, 1.323, 22.544], [9.079, 1.341, 17.764], [5.057, 10.421, 14.895], [4.291, 3.131, 15.42], [2.29, 1.367, 15.106], [2.088, 3.07, 21.695], [1.048, 8.317, 22.542], [8.257, 9.964, 18.248], [1.969, 9.968, 17.826], [1.624, 3.522, 14.113], [7.7, 2.957, 17.993], [0.56, 0.977, 18.299], [6.275, 0.941, 10.747], [0.6, 7.448, 12.867], [7.071, 2.451, 14.846], [2.868, 6.723, 19.816], [10.106, 6.224, 17.639], [4.531, 6.604, 15.314], [8.305, 3.644, 14.255], [10.726, 3.717, 15.462], [3.209, 10.29, 14.279]]}, "run_times": ["melt and quench of 2 cells with the learned potential PET-MAD, 64 runs (153 atoms): 1,910 to 5,342 s each on 4 vCPUs (AMD EPYC, Intel Xeon).", "r²SCAN relaxation, 128 runs (153 atoms): 105 to 599 s each on 16 vCPUs (AMD EPYC, Intel Xeon).", "HSE06 single point, 3 runs (153 atoms): 315 to 392 s each on 16 vCPUs (AMD EPYC)."]}